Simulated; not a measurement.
{"film": "amorphous In–Ga–Zn oxide (In:Ga:Zn = 2:3:1)", "defect": "an oxygen vacancy", "method": "Plane-wave PAW DFT in VASP 6.6.1, with the potentials In_d, Ga_d_GW, Zn, O and H, at 450 eV, in a periodic amorphous cell of about 72 metal atoms, made self-consistent at the one k-point (¼, ¼, ¼). Each run begins with a rough one in PBEsol, which in a charged cell gives a BRMIX warning, as it starts from neutral atoms. Every run is a single point at a structure that r²SCAN relaxed in our DFT code, in a cell that a learned potential had quenched. A defect's structure is a minimum from a search about one site. It needn't be the lowest there, nor its charge the stable one. The cell has one defect for about 100 O, and a uniform background cancels any charge. Its O are matched to the perfect film's by the least movement, which also names any vacant site, and a distance from the defect is from the nearest of that site and its H. r²SCAN and LAK are meta-GGAs, and HSE06 is a screened hybrid. A shift is a core electron's binding energy, as XPS sees it, less its element's mean in the perfect cell. An initial-state shift has no hole, and is that of the depth of r²SCAN's 1s level, for the metals too. A shift with the hole comes from the cost in total energy of taking an electron from one atom's O 1s, In 3d, Ga 2p or Zn 2p shell and out of the cell, while the valence electrons relax, without spin, and the atoms and the other core electrons are held. That cost less the 1s level's depth is set against its mean over eight O, or two atoms of that metal, drawn at random from the perfect cell, and the difference is added to the initial-state shift. A defect's cell is aligned with the perfect one on the levels of the half of the atoms that lie furthest from the defect. The atoms described are any hydroxyl's O, the nearest metal to any H on metal and, where electrons are trapped, the nearby metal or pair of metals whose spheres gain most s electrons in r²SCAN. Beside an H, those must also match the metals that hold the electrons in our DFT code. If that leaves no O or no metal, the most changed one is added, which is that within 4 Å whose 1s level the defect moves most, up or down. In, Ga and Zn count as bonded to O within 2.65, 2.35 and 2.5 Å, and to H within 2.45, 2.2 and 2.25, and H to O within 1.3.", "film's_making": "The film is modelled by 8 cubic, periodic and stoichiometric cells of 174 atoms, with no surface and no hydrogen of their own. A learned potential cooled each from a melt, at 10 K/ps from 1,900 to 700 K, at no pressure. r²SCAN relaxed the cells to zero pressure, though a cube keeps a shear stress of about 1 GPa, and aged them: it put a vacancy (neutral, and +2) or a proton at each O, or a hydride beside each metal atom, relaxed, undid that and relaxed again, and kept any form that was over 0.04 eV lower with no O–O or metal–metal bond. A wider search can still find lower ones. A sputtered or ALD film isn't made so, and its structure may differ.", "known_errors": "An initial-state shift can have the wrong sign beside a defect: in our first 450 or so defects, r²SCAN's hole added 0.4 to 1.0 eV at a hydroxyl, and took 0.3 to 1.0 eV from a metal with trapped electrons, 0.2 ± 0.1 from a hydride's metal and 0.1 ± 0.2 from an O beside a vacancy. Beside a charged defect that was alone, with no free carriers, the shifts would be roughly 0.2 eV higher for each positive charge and lower for each negative one, which can be 100% of them, and that isn't added. The few drawn atoms leave the zero of the shifts with a hole unsure by about 0.04 eV, or 8% of a shift of 0.5 eV. In five defects' cells, a cutoff of 600 eV or four k-points moved r²SCAN's shifts by at most 0.01 eV, or 2% of their mean size. Between gases, such shifts were within about 5% of those of PySCF with all electrons, though each metal had only two or three gases. No larger cell was tried, and no second code has repeated a film.", "lab_check": "Against hydroxyls' measured O 1s shifts in eight crystalline hydroxides and oxyhydroxides, r²SCAN's were 14% (0.16 eV) off on average, mostly too small, which passes our bar of 25%. LAK's and HSE06's were 12% off. In amorphous InGaZnO₄, ZnGa₂O₄ and ZnAl₂O₄, seven separations of O 1s from a metal's line, less the same in that metal's own oxide, were 92% (0.23 eV) off in r²SCAN, which misses that bar, though the sources themselves scatter by 0.1 to 0.3 eV. The shifts of metal–metal bonds in GaSe and InSe had the right sign and were 33% too small, but are too few for a test. No shift at a vacancy or a hydride was checked.", "series": "XPS shifts: oxygen vacancies in amorphous In–Ga–Zn oxide (In:Ga:Zn = 2:3:1)", "cell": {"name": "cell 4, site 97", "atoms_with_no_defect": "In24 Ga36 Zn12 O102", "side_Å": 13.04, "film's_density_g/cm³": 5.81}, "charge": "+2", "metals_about_the_vacant_site_in_the_perfect_film": "In3Ga", "atoms_within_4_Å_of_the_defect_or_described_below,_by_their_numbers_in_this_cell,_xyz_in_Å": "the vacant site: 0.00 0.00 0.00; O 112: 0.81 -0.60 -1.80; O 154: -0.83 0.58 1.96; O 77: -2.09 0.64 -0.75; In 1: 1.50 -1.84 -0.28; In 8: -0.20 1.40 -1.93; O 80: 1.92 -0.81 1.39; In 22: -2.10 -1.37 -0.39; Ga 43: 1.00 0.51 2.30; Ga 39: -1.77 1.70 0.77; O 165: -0.41 2.56 -0.03; O 119: -0.41 -2.71 0.08; O 120: 1.79 2.06 1.82; O 115: 1.82 2.18 -1.84; O 132: -2.76 -1.37 1.57; Ga 45: -2.13 -0.34 2.95; O 156: -1.75 0.25 -3.33; O 169: -2.05 -2.71 -2.03; Ga 55: 1.51 -1.38 -3.40", "about_this_form": ["The film doesn't go back once this defect is undone, so its changes include a lasting rearrangement."], "atoms": [{"line": "O 1s of atom 77", "is": "the most changed O within 4 Å", "neighbours_(and_how_many_O_each_metal_has)": "Ga at 1.88 Å (4 O), In at 2.05 Å (5 O), In at 2.36 Å (7 O), In at 2.44 Å (6 O)", "from_the_defect_Å": 2.31, "in_the_perfect_film": "Ga at 1.86 Å (4 O), In at 2.12 Å (6 O), In at 2.30 Å (6 O), Zn at 2.39 Å (5 O)", "moved_from_there_Å": 0.96, "initial-state_shift_in_r²SCAN_eV": 0.41, "of_which_the_change_from_the_perfect_film_eV": 0.89, "shift_with_the_hole_eV": {"r²SCAN": 0.24, "LAK": 0.25, "HSE06": 0.26}}, {"line": "In 3d of atom 1", "is": "the most changed metal within 4 Å", "neighbours": "O at 2.00, 2.04, 2.08 and 2.12 Å; nearest metal Zn at 2.93 Å", "from_the_defect_Å": 2.39, "in_the_perfect_film": "O at 2.04, 2.07, 2.09, 2.09 and 2.32 Å; nearest metal Zn at 3.06 Å", "moved_from_there_Å": 0.25, "initial-state_shift_in_r²SCAN_eV": 0.3, "of_which_the_change_from_the_perfect_film_eV": 0.6, "shift_with_the_hole_eV": {"r²SCAN": 0.29, "LAK": 0.27, "HSE06": 0.34}}], "other_atoms_within_4_Å": {"columns": "the atom (and its neighbours), its distance from the defect in Å, its initial-state shift in r²SCAN, and the change in that from the perfect film, in eV", "rows": ["O 112 (In2Ga, was In3Ga) 2.07 0.28 0.35", "O 154 (Ga3, was Ga3Zn) 2.21 0.65 0.34", "In 8 (7 O, was 6 O) 2.40 0.32 0.21", "O 80 (In2Ga) 2.51 0.41 0.56", "In 22 (5 O, was 6 O) 2.54 0.43 0.34", "Ga 43 (4 O, was 5 O) 2.56 -0.01 0.07", "Ga 39 (4 O) 2.57 0.12 0.36", "O 165 (InGa2) 2.60 -0.30 -0.03", "O 119 (In3Zn) 2.74 0.71 0.50", "O 120 (Ga2Zn) 3.28 -0.20 -0.01", "O 115 (In2Ga) 3.38 -0.42 -0.28", "O 132 (InGaZn, was In2GaZn) 3.46 -0.07 -0.23", "Ga 45 (4 O) 3.65 0.20 -0.19", "O 156 (In3Zn, was In4) 3.77 -0.28 -0.49", "O 169 (In3Zn) 3.96 0.78 0.45", "Ga 55 (5 O, was 6 O) 3.97 -0.04 0.11"]}, "initial-state_shifts_in_r²SCAN_of_the_cell's_101_O": {"mean_change_from_the_perfect_film_of_the_11_within_4_Å_eV": 0.18, "greatest_eV": {"here": 1.02, "at_the_same_sites_in_the_perfect_film": 1.05}, "number_over_+0.8_eV": {"here": 1, "at_the_same_sites_in_the_perfect_film": 1}}, "rough_addition_to_the_shifts_beside_the_defect_if_it_were_alone,_with_no_background_or_free_carriers,_as_a_point_charge_in_the_film's_calculated_static_permittivity_eV": 0.4, "mean_seconds_for_one_hole_on_16_vCPUs,_with_the_last_two_starting_from_r²SCAN's_orbitals": {"the start in PBEsol": 318, "r²SCAN": 488, "LAK": 592, "HSE06": 3426}, "run_times": ["r²SCAN ground state, with core levels and field gradients, in VASP, 2 runs (173 to 174 atoms): 665 to 691 s each on 16 vCPUs (Intel Xeon).", "single points with a core hole in r²SCAN, then LAK, then HSE06, in VASP, 2 runs (173 atoms): 4,654 to 4,995 s each on 16 vCPUs (AMD EPYC).", "LAK ground state, with core levels and field gradients, in VASP (173 atoms): 921 s on 16 vCPUs (AMD EPYC).", "HSE06 ground state, with core levels and field gradients, in VASP (173 atoms): 2,441 s on 16 vCPUs (AMD EPYC)."]}